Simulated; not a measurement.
{"material": "an amorphous solid of 57.7% PbO, 19.4% Bi₂O₃, 22.9% SiO₂ by moles", "nominal_atomic_percent": {"Bi": 13.8, "O": 57.52, "Pb": 20.54, "Si": 8.14}, "how_its_cells_were_made": "The learned potential PET-MAD-S 1.6 cooled 6 melts of about 101 atoms (starting temperature 3900 to 4400 K) at 86 to 97 K/ps, with its pressure corrected to DFT's, to 45% of their starting temperature, and then to 300 K in a few ps. VASP, in r²SCAN+rVV10 without spin, then relaxed each glass's atoms and volume at 0 K. Springs kept the hot anions from pairing. So fast a quench leaves more disorder than a real glass has, and the composition may really crystallise or unmix.", "cells": 6, "density": {"method": "The volume that VASP's r²SCAN+rVV10 gave after the learned potential's quench.", "known_error": "It was 4% from the measured density (root mean square) in 45 oxide glasses and dense films.", "caution": "Some of these results are doubtful; see the notes after them.", "g_per_cm3": 7.26, "notes_on_the_results": {"caution": ["In cell 4, 9.5% of the volume lies over 2.2 Å from any atom, where another cell of this glass has 3%. Such holes can put the density, the conductivity and the dielectric constants far under a dense film's."]}}, "thermal_conductivity": {"method": "Calculated by the harmonic theory of Allen and Feldman, in r²SCAN+rVV10 without spin, by our plane-wave PAW DFT code. That relaxed each cell's atoms again at its volume, to 0.003 eV/Å, and found its force constants by perturbation theory, at 500 eV and Γ. They were interpolated to 4×4×4 wavevectors, with the long-ranged forces of the Born charges. A mode's diffusivity sums its couplings to the others by the heat flux, and we gave that sum's delta function a Gaussian's standard deviation of 0.74 to 0.82 meV, which is four spacings of the lower half of the modes. The modes have Bose–Einstein statistics, and the structure is frozen at every temperature. Anharmonicity, the long free paths of sound waves, any electrons' heat and a film's interfaces are left out.", "known_error": "It usually reads low, and it failed its check on films. For about 55 bulk oxide glasses at room temperature, it gave a median 0.8 of the measured value, and 0.65 to 1.1 for eight in ten. About a quarter of those were measured as diffusivities, which we multiplied by our own heat capacities. For 19 oxide and nitride films the median was 0.8 too, but that range was 0.5 to 1.6, and it predicted the changes between one laboratory's films no better than assuming none. In–Zn and In–Ga–Zn oxides read 0.45 to 0.75, and no oxide of Hf or Zr could be checked. Other temperatures are nearly unchecked, and the cold values can be much lower still, as Si₃N₄'s was at 100 K.", "numerical_tests": "In tests on three to fourteen oxide cells each, other k-points, a higher cutoff or HSE06 moved the value at 300 K by under 2%. Twice the atoms moved Al₂O₃'s by 2%, and SiO₂'s by −1 ± 8%. VASP's force constants, with our own sum, agreed within 3% in two cells.", "cautions": ["Some of these results are doubtful; see the notes after them."], "at_300_k_w_per_m_k": 0.332, "its_standard_error_over_the_cells": 0.01, "by_cell_at_300_k_w_per_m_k": {"1": 0.333, "2": 0.301, "3": 0.352, "4": 0.317, "5": 0.319, "6": 0.37}, "thermal_diffusivity_at_300_k_mm2_per_s": 0.19, "by_temperature_w_per_m_k": {"100 K": 0.205, "150 K": 0.256, "200 K": 0.291, "250 K": 0.315, "300 K": 0.332, "400 K": 0.353, "500 K": 0.364, "600 K": 0.371}, "notes_on_the_results": {"cautions": ["In cells 3, 5 and 6, some interpolated modes away from Γ are imaginary, and are left out."]}}, "minimum_thermal_conductivity": {"method": "Cahill and Pohl's formula, for comparison, with the speeds of sound from Voigt's averages of VASP's r²SCAN+rVV10 elastic constants. For those a learned potential proposed how the ions follow a strain.", "known_error": "For about 75 oxides and nitrides, the value at 300 K was a median 1.0 times the measured one, and 0.7 to 1.6 for eight in ten. Such cells' Young's moduli average about a fifth under the measured ones, so the speeds are probably a tenth low.", "longitudinal_and_transverse_speeds_km_per_s": [2.35, 1.26], "at_300_k_w_per_m_k": 0.37, "at_high_temperature_w_per_m_k": 0.38}, "thermodynamics": {"method": "Our harmonic sums over the same r²SCAN+rVV10 modes of our DFT code, at constant volume.", "known_error": "They weren't checked against measurements. They leave out anharmonicity, expansion, the glass transition and the configurational entropy.", "heat_capacity_j_per_g_k": {"100 K": 0.137, "150 K": 0.176, "200 K": 0.204, "250 K": 0.225, "300 K": 0.24, "400 K": 0.26, "500 K": 0.272, "600 K": 0.28}, "vibrational_entropy_at_300_k_j_per_k_and_mole_of_atoms": 28.9, "zero_point_energy_mev_per_atom": 57.3}, "vibrations": {"method": "Our sums over the same harmonic r²SCAN+rVV10 modes and Allen–Feldman diffusivities of our DFT code, with the cells pooled. A participation ratio is 1 where all atoms share a mode's energy equally.", "known_error": "They weren't checked against measurements. In four cells of various glasses, VASP's wavenumbers agreed within about 5 cm⁻¹ (root mean square). So small a cell describes the lowest band poorly, and overstates a localised mode's participation ratio.", "columns": ["per cent of the modes", "their mean diffusivity in mm²/s", "per cent of the conductivity at 300 K", "their mean participation ratio at Γ", "per cent of the infrared intensity at Γ, by the Born charges of every cell"], "by_wavenumber_per_cm": {"0 to 100": [26.7, 0.235, 40.8, 0.25, 2.5], "100 to 200": [18.6, 0.154, 18.0, 0.29, 10.4], "200 to 300": [12.2, 0.197, 14.0, 0.22, 14.3], "300 to 400": [11.5, 0.187, 11.2, 0.2, 13.3], "400 to 500": [11.3, 0.188, 9.5, 0.22, 16.5], "500 to 600": [7.7, 0.164, 4.9, 0.17, 10.1], "600 to 700": [1.8, 0.062, 0.4, 0.06, 2.4], "700 to 800": [0.6, 0.004, 0.0, 0.04, 0.9], "800 to 900": [5.3, 0.058, 0.6, 0.07, 15.1], "900 to 1000": [3.8, 0.092, 0.5, 0.06, 12.1], "1000 to 1100": [0.6, 0.026, 0.0, 0.03, 2.1], "1100 to 1200": [0.1, 0.018, 0.0, 0.02, 0.2]}}, "dielectric_response": {"method": "Perturbation theory in r²SCAN+rVV10 by our DFT code, on a shifted 2×2×2 mesh, with the ions' part from the harmonic modes at Γ. One soft mode can dominate that part in a cell, so these are medians over every cell.", "known_error": "These weren't themselves checked against measurements. In 356 oxide cells both constants were a median 2% above those of a method in VASP, whose static constant erred by about 25% against measured oxides. That one was 1.6 to 1.8 times too high for five of nine films with much La or Zr, and only 0.4 to 0.6 of the four highest measured constants, those of Nb₂O₅, SrTa₂O₆, LaLuO₃ and a bismuth borate.", "electronic_dielectric_constant": 4.41, "static_dielectric_constant": 20.4, "mean_born_charges_e": {"Bi": 3.58, "O": -2.32, "Pb": 2.76, "Si": 3.38}}, "run_times": ["r²SCAN+rVV10 relaxation, perturbation theory with a field and Allen–Feldman sums in our DFT code, 6 runs (99 to 104 atoms): 788 to 1,953 s each on 16 vCPUs (AMD EPYC)."]}